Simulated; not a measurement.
{"formula": "Sc2Ge2O7", "space_group": "C2/m", "property": "electronic permittivity and Born charges", "method": {"name": "HSE06 perturbation theory, with the ions held, on the structure from r²SCAN", "program": "dft", "known_error": "In our tests of HSE06 on 19 crystals without moments, the electronic permittivity was typically 2% from the measured one, and at worst 35% too low."}, "notes": ["The indices and the reflectance, at normal incidence, hold well below the gap and above the vibrations, and the polarisability is by Clausius and Mossotti's relation. A single permittivity is a mean over directions, and the single index and the reflectance follow from the mean electronic permittivity. The principal indices are listed lowest first, and the birefringence is their spread.", "Tensors have x along a and y in the plane of a and b, and a Born tensor is that of the atom at its site's listed position, with a row for each direction of the field. An element's sites are numbered in the structure's order.", "The structure's stability wasn't tested in HSE06.", "The remaining notes are on the crystal's structure and ground state.", "The gap in r²SCAN is typically 20 to 30% too narrow, by our tests."], "values": {"electronic_permittivity": 3.36, "refractive_index": 1.83, "principal_refractive_indices": [1.815, 1.83, 1.856], "birefringence": 0.042, "reflectance_below_the_gap": 0.087, "electronic_polarisability_Å3_per_formula_unit": 14.4, "electronic_permittivity_tensor": [[3.44, 0, 0.02], [0, 3.35, 0], [0.02, 0, 3.3]], "born_charges_e": [{"site": "Sc", "mean": 3.71, "tensor": [[3.97, 0, 0.1], [0, 3.83, 0], [0.19, 0, 3.34]]}, {"site": "Ge", "mean": 3.72, "tensor": [[4.01, 0, -0.11], [0, 3.38, 0], [-0.18, 0, 3.76]]}, {"site": "O1", "mean": -2.03, "tensor": [[-3.4, 0, 0.62], [0, -1.23, 0], [0.64, 0, -1.47]]}, {"site": "O2", "mean": -2.21, "tensor": [[-1.8, 0, -0.49], [0, -2.13, 0], [-0.4, 0, -2.69]]}, {"site": "O3", "mean": -2.1, "tensor": [[-2.24, 0.27, 0.09], [0.35, -2.23, 0.79], [0.04, 0.72, -1.84]]}]}, "measured": ["Measured: refractive index 1.847."], "structure": {"cell": {"a": 6.567, "b": 8.7, "c": 4.921, "beta": 102.69}, "sites": [["Sc", "4g", 0, 0.3094, 0], ["Ge", "4i", 0.2368, 0, 0.4037], ["O", "2c", 0, 0, 0.5], ["O", "4i", 0.4128, 0, 0.7295], ["O", "8j", 0.2382, 0.1669, 0.2045]], "relaxed_in": "r²SCAN", "starting_structure": "a calculated one from the Open Quantum Materials Database"}, "ground_state": {"method": "r²SCAN", "program": "dft", "energy_above_hull_meV_per_atom": 10, "magnetic_order": "none"}, "notes_on_the_results": {"notes": ["The remaining notes are on the crystal's structure and ground state.", "The crystal lies 10 meV per atom above another structure of this formula, one from the Materials Project in space group Fd-3m."]}, "run_times": {"this_property": ["HSE06 single point (11 atoms, 24 k-points): 21 s on 16 vCPUs (Intel Xeon).", "HSE06 DFPT permittivity and Born charges with their ground state, 2 runs (11 atoms): 3.0 min (24 k-points) and 6.3 min (80 k-points) on 16 vCPUs (AMD EPYC).", "Together these used 2.6 vCPU-hours."]}}